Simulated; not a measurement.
{"formula": "Au8Zn2Sn", "space_group": "C2/m", "property": "Mössbauer parameters", "of": {"nucleus": "197Au"}, "method": {"name": "r²SCAN", "program": "dft", "known_error": "Those of linear gold(I) were 11 to 38% too small, and those of square-planar gold(III) up to 1.9 mm/s off, most of all where the measured one is near zero."}, "notes": ["Spin–orbit coupling is left out, which can move the gradients at and beside Au and Sn. In our tests it moved some heavy elements' by next to nothing, and Bi's in Bi₂Se₃ by over half."], "structure": {"cell": {"a": 15.45, "b": 5.686, "c": 4.545, "beta": 92.57}, "sites": [["Au", "4i", 0.1899, 0, 0.2476], ["Au", "4i", 0.449, 0, 0.7461], ["Au", "8j", 0.1341, 0.2579, 0.7349], ["Zn", "4i", 0.2832, 0, 0.7605], ["Sn", "2a", 0, 0, 0]], "relaxed_in": "r²SCAN", "starting_structure": "a calculated one from the Alexandria database"}, "values": {"sites": {"Au1": {"isomer_shift_mm_per_s": null, "quadrupole_splitting_mm_per_s": -1.56, "Vzz_1e21_V_per_m2": -14.7, "asymmetry": 0.04, "Vzz_axis": "at 38° to its shortest bond (to Zn)"}, "Au2": {"isomer_shift_mm_per_s": null, "quadrupole_splitting_mm_per_s": 1.88, "Vzz_1e21_V_per_m2": 16.1, "asymmetry": 0.79, "Vzz_axis": "along b"}, "Au3": {"isomer_shift_mm_per_s": null, "quadrupole_splitting_mm_per_s": -1.66, "Vzz_1e21_V_per_m2": -14.2, "asymmetry": 0.79, "Vzz_axis": "at 44° to its shortest bond (to Zn)"}}}, "ground_state": {"method": "r²SCAN", "program": "dft", "energy_above_hull_meV_per_atom": 57, "magnetic_order": "none"}, "notes_on_the_results": {"notes": ["The parameters are for atoms at rest. Velocities are for the γ ray of 77.3 keV. The splitting has the sign of eQVzz, for the ground level's tabulated quadrupole moment Q of +547 mb (Stone, IAEA, INDC(NDS)-0833, 2021). A site's number counts its element's sites in the structure's order.", "At Au1 the isomer shift comes out as +1.25 mm/s.", "At Au2 the isomer shift comes out as +0.62 mm/s.", "At Au3 the isomer shift comes out as +0.29 mm/s.", "By Löwdin's projections in the DFT code, Au1's d orbitals hold 9.77 electrons, and dxy + dx²−y² − (dxz + dyz)/2 − dz² is +0.02, with z along the axis of Vzz; Au2's d orbitals hold 9.75 electrons, and dxy + dx²−y² − (dxz + dyz)/2 − dz² is −0.02, with z along the axis of Vzz; Au3's d orbitals hold 9.75 electrons, and dxy + dx²−y² − (dxz + dyz)/2 − dz² is +0.02, with z along the axis of Vzz. These counts move charge from anions to cations, so they compare only between sites with like neighbours, and to about 0.03 electron. A positive imbalance makes Vzz more positive, but uneven p orbitals, which aren't counted, often outweigh it.", "The isomer shift is against a source in Pt, from the density at the nucleus by a straight line that is fitted to the measured shifts of 12 sites. It misses those by nearly a fifth of their range, so the shift isn't given as a value.", "The remaining notes are on the crystal's structure and ground state.", "Another structure of this formula, one from Alexandria in space group C2/m too but with its atoms arranged differently, lies 23 meV per atom below the crystal."]}, "run_times": {"this_property": ["r²SCAN single point with electric field gradients (11 atoms, 1,008 k-points): 45 s on 16 vCPUs (Intel Xeon).", "r²SCAN single point with electric field gradients on a coarser k-mesh as a check (11 atoms, 480 k-points): 60 s on 4 vCPUs (Intel Xeon).", "r²SCAN single point (11 atoms, 480 k-points): 36 s on 16 vCPUs (Intel Xeon).", "Together these used 26 vCPU-minutes."]}}